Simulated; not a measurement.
{"formula": "CrNb3S6", "space_group": "P6_322", "property": "relaxed structure and formation energy", "method": {"name": "r²SCAN", "program": "dft", "known_error": "On magnetic metals in our tests, it missed measured formation enthalpies by 0.08 eV per atom and volumes by 2% on average. Its competing phases and elements may have used any of our builds. Put on one zero, their energies agreed within 0.13 meV per atom in nine of ten, but about one magnetic run in fifty ended in another state."}, "notes": ["A learned potential took the relaxation's first steps, and DFT finished it. No distortion of lower symmetry was looked for, except any that an order of spins or orbitals brings, so the crystal may be unstable against one.", "The hull is built from a list of measured and predicted phases of these elements, in the same method. Most of those were relaxed by a learned potential and then loosely by DFT, which in a few left the potential's cell as it was.", "In our tests the cohesive energies of 22 transition metals missed by 0.4 eV per atom on average, and a compound carries its elements' errors in proportion.", "The states at the Fermi level are averaged over about 0.1 eV.", "A label such as Nb1 counts that element's sites, in the structure's order.", "The formation energy is relative to antiferromagnetic bcc Cr, bcc Nb and orthorhombic S₈.", "Our list of phases has no other structure of this formula, so none was compared.", "Without a U, r²SCAN can turn an insulating sulfide or selenide with moments into a metal, as r²SCAN did GaV₄S₈ in our tests, though most such metals had no gap in HSE06 either.", "r²SCAN can give a metal moments that are too large, or that the real one lacks, and can choose the wrong order."], "structure": {"cell": {"a": 5.786, "c": 12.206}, "sites": [["Cr", "2c", "1/3", "2/3", 0.25], ["Nb", "2a", 0, 0, 0], ["Nb", "4f", "1/3", "2/3", 0.5036], ["S", "12i", 0.0035, 0.3349, 0.1288]], "relaxed_in": "r²SCAN", "before_relaxation": {"source": "a calculated one from the Materials Project", "space_group": "P6_322", "cell": {"a": 5.804, "c": 12.221}, "sites": [["Cr", "2c", "1/3", "2/3", 0.25], ["Nb", "2a", 0, 0, 0], ["Nb", "4f", "1/3", "2/3", 0.5035], ["S", "12i", 0.0034, 0.3348, 0.1293]]}}, "values": {"formation_energy_eV_per_atom": -1.316, "energy_above_hull_meV_per_atom": 0, "cohesive_energy_eV_per_atom": 5.37, "band_gap_eV": 0.0, "states_at_fermi_level_per_eV_per_atom": 0.13, "unenhanced_sommerfeld_coefficient_mJ_per_K2_per_mol_of_atoms": 0.31, "density_g_per_cm3": 4.91, "volume_Å3_per_atom": 17.7, "magnetic_order": "ferromagnetic", "kind_of_order_is_decided_in_this_method": true, "net_moment_μB_per_formula_unit": 3.02, "dimensions_of_bonding": 3, "is_polar": false, "nearest_neighbours_Å": {"Cr–S": 2.42, "Nb–S": 2.47}, "neighbours": {"Cr": "6 S at 2.42 Å and 2 Nb at 3.10 Å [CrS₆ octahedron, angles 87 to 94°]", "Nb1": "6 S at 2.49 Å and 6 Nb at 3.34 Å [NbS₆ trigonal prism]", "Nb2": "6 S (3 at 2.47 and 3 at 2.51 Å), 1 Cr at 3.10 Å and 6 Nb at 3.34 Å [NbS₆ trigonal prism]", "S": "1 Cr at 2.42 Å and 3 Nb (1 at 2.47, 1 at 2.49 and 1 at 2.51 Å)"}, "lowest_mixture_of_other_formulas": [{"formula": "CrNb4S8", "space_group": "P6_3/mmc", "share_of_atoms": 0.975, "formation_energy_eV_per_atom": -1.31, "structure_is_from": "the Materials Project"}, {"formula": "Cr", "share_of_atoms": 0.025}], "energy_above_that_mixture_meV_per_atom": -40}, "measured": ["The measured magnetic order is ferromagnetic, twisted into a helix of about 48 nm, at low temperature (quoted by Sirica et al., arXiv:2008.07677, 2020).", "The measured net moment is 2.9 ± 0.1 μB per formula unit, with its helix polarised by a field, at a low temperature, by magnetometry, on a single crystal (Mayoh et al., arXiv:2202.03311, 2022).", "The measured Curie temperature is 129.6 K, where helical order sets in, by muon spin rotation, on single crystals (Braam et al., arXiv:1501.03094, 2015).", "The measured direction of the moments is in the basal plane, in a helix that propagates along c (quoted by Xie et al., arXiv:2305.08829, 2023).", "The measured Weiss temperature is 127 K, in the basal plane, above 160 K, by magnetometry, on a single crystal (Ghimire et al., arXiv:1209.2783, 2012).", "The measured Debye temperature is 419 K, from the heat capacity, on a single crystal (Ghimire et al., arXiv:1209.2783, 2012).", "A real order can be non-collinear, or repeat over a longer distance than any of the few arrangements that are calculated.", "A measured moment includes the orbital part, which a calculation without spin–orbit coupling leaves out.", "Measured: net moment 0.29 μB/atom (give or take 0.1, with its helix polarised by a field, at a low temperature, by magnetometry, on a single crystal).", "Measured: saturation moment per atom 0.268 μB (sqrt3 x sqrt3 Cr-intercalated 2H-NbS2, single crystal, 2 K, M(H) magnetometry).", "Measured: saturation moment per atom 0.32 μB (hexagonal Nb3CoS6 type, single crystal, 2 K, SQUID magnetometry)."], "notes_on_the_results": {"notes": ["Through its 6 S, Cr shares faces with 2 Nb, and corners with 12 Nb. Through its 6 S, Nb1 shares edges with 6 Nb, and corners with 6 Cr. Through its 6 S, Nb2 shares a face with 1 Cr, edges with 6 Nb, and corners with 3 Cr.", "The relaxed crystal is itself among the listed phases, one from the Materials Project, and the Materials Project or the COD lists a sample in its space group.", "It has no gap, as the valence and conduction bands overlap, by at least 0.39 eV."]}, "run_times": {"relaxation_and_ground_state": ["r²SCAN single point, 2 runs (20 atoms): 19 s (32 k-points, spin-polarised) and 19 s (196 k-points, light settings) on 4 vCPUs (AMD EPYC).", "r²SCAN single point, 9 runs (spin-polarised): from 12 s (20 atoms, 196 k-points, light settings) to 81 s (40 atoms, 162 k-points) on 16 vCPUs (AMD EPYC), summing to 6.2 min.", "r²SCAN relaxation, 2 runs (spin-polarised): 31 s (20 atoms, 196 k-points, 6 steps) and 89 s (40 atoms, 162 k-points, 4 steps) on 16 vCPUs (AMD EPYC).", "r²SCAN single point with band energies, 4 runs (20 atoms, 324 k-points, spin-polarised): from 23 s (bands at 14 k-points) to 67 s (bands at 198 k-points) on 16 vCPUs (AMD EPYC), summing to 2.8 min.", "Together these used 3.0 vCPU-hours."]}}